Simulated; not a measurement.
{"formula": "Cu(O2)(SeO3)", "space_group": "P2_12_12_1", "property": "refractive index and optical absorption", "method": {"name": "r²SCAN by independent particles, moved to HSE06's gap, without excitons, local fields, phonons or spin–orbit coupling", "program": "dft", "known_error": "We have no test on magnets, and in our tests on 54 other crystals with direct gaps over 1.2 eV, it missed the refractive index measured below the gap by 3% on average."}, "notes": ["In a magnet one shift for all transitions is crude, and those within an ion's own shell, which colour many such crystals, are missing. Local fields, which are strong in a molecule or a molecular ion, would lower the index most along its bonds, and can halve the birefringence.", "The onsets share the error of HSE06's gap. In our tests on nine magnetic oxides of copper, HSE06's gap was always wider than the measured one, by 1.4 eV on average.", "Coordinates of k are in the reciprocal axes of the conventional cell.", "The remaining notes are on the crystal's structure and ground state.", "r²SCAN can choose the wrong magnetic order, or give one to a crystal that really has none."], "caution": "The crystal's structure or ground state is in some doubt; see the notes after the results.", "values": {"refractive_index_at_long_wavelengths": 2.1, "electronic_permittivity": 4.43, "refractive_index_at_589_nm": 2.48, "refractive_index_at_589_nm_by_polarisation": {"along a": 2.07, "along b": 2.92, "along c": 2.38}, "birefringence_at_long_wavelengths": 0.455, "birefringence_at_589_nm": 0.847, "abbe_number": null, "onset_of_direct_absorption_at_1_per_μm_eV": 2.41, "onset_above_band_gap_eV": 0.06, "onset_of_direct_absorption_at_10_per_μm_eV": 2.48, "direct_absorption_at_589_nm_per_μm": 0, "efficiency_of_an_ideal_solar_cell_0.5_μm_thick_by_direct_absorption_percent": 13.9}, "structure": {"cell": {"a": 5.232, "b": 7.268, "c": 10.704}, "sites": [["Cu", "4a", 0.2571, 0.0343, 0.4028], ["Se", "4a", 0.0924, 0.1852, 0.1383], ["O", "4a", 0.0202, 0.0938, 0.2815], ["O", "4a", 0.0608, 0.7218, 0.9042], ["O", "4a", 0.0805, 0.6098, 0.8194], ["O", "4a", 0.0643, 0.9881, 0.0514], ["O", "4a", 0.2001, 0.7774, 0.3968]], "relaxed_in": "r²SCAN", "starting_structure": "a calculated one from the Alexandria database"}, "ground_state": {"method": "r²SCAN", "program": "dft", "energy_above_hull_meV_per_atom": 123, "magnetic_order": "antiferromagnetic"}, "notes_on_the_results": {"notes": ["Every transition is moved up by 1.18 eV, which makes the least direct gap 2.40 eV, as in HSE06. The band gap in HSE06 is 2.36 eV, and without phonons nothing is absorbed between the two.", "The transition across r²SCAN's least direct gap, at a point near k = (0.23, 0.36, 0), is forbidden or nearly so: its Kane energy 2|p|²/m is under 0.01 eV. No transition at that point up to 3.0 eV higher has a mean Kane energy of 1 eV. But absorption is strong just above that gap, so the transition across the least direct gap doesn't describe the edge.", "The polarisations' onsets lie close together: their spread, from where one reaches 1 per μm to where all do, is 0.04 eV.", "Up to 9 eV, the mean ε₂, smoothed by 0.1 eV, has peaks of 5.8 at 2.6 eV and 4.3 at 3.4 eV.", "The mean index rises by 0.8757 from 656 to 486 nm, for an Abbe number of 1.7, which doesn't count, since the crystal absorbs at or near those wavelengths.", "Sunlight (AM1.5G) offers 8.1 mA/cm² above the band gap of 2.36 eV, of which a film 500 nm thick on a mirror, with no reflection at its front, absorbs 7.4. With only the radiative loss of a perfect absorber with that gap, a film's efficiency would be 13.9%.", "The remaining notes are on the crystal's structure and ground state.", "Another structure of this formula, one from the Materials Project in space group P2_1/c, lies 39 meV per atom below the crystal.", "Without a U, the gap in r²SCAN of a compound with moments on an open d shell can be several times too narrow."]}, "run_times": {"this_property": ["HSE06 single point with band energies (28 atoms, 16 k-points, bands at 8 k-points, spin-polarised): 2.1 min on 16 vCPUs (AMD EPYC).", "r²SCAN single point with independent-particle optics (28 atoms, 108 k-points, 216 bands, k·p interpolation between the k-points, spin-polarised): 2.5 min on 16 vCPUs (AMD EPYC).", "r²SCAN single point with independent-particle optics (28 atoms, 108 k-points, 1 k-point for the optics, 37 empty bands, spin-polarised): 2.5 min on 16 vCPUs (AMD EPYC).", "Together these used 1.9 vCPU-hours."]}}